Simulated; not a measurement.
{"formula": "La2S3", "space_group": "Pnma", "property": "refractive index and optical absorption", "method": {"name": "r²SCAN+rVV10 by independent particles, moved to HSE06's gap, without excitons, local fields, phonons or spin–orbit coupling", "program": "dft", "known_error": "In our tests on 54 crystals with direct gaps over 1.2 eV, it missed the refractive index measured below the gap by 3% on average, while Abbe numbers were about a quarter too high, and absorption near the edge was often only half the measured."}, "notes": ["r²SCAN+rVV10 misplaces the f levels of La, so the transitions from or to them are unreliable.", "The onsets share the error of HSE06's gap. In our tests on 150 semiconductors to which it gave 1 to 4 eV, HSE06 missed the measured gap by 0.3 eV on average, and was up to about 1 eV too narrow in ionic ones.", "The remaining notes are on the crystal's structure and ground state.", "A crystal with this formula and space group has been made, but this one began from another, predicted structure, and needn't have the same arrangement of atoms.", "The gap in r²SCAN+rVV10 is typically 20 to 30% too narrow, by our tests."], "caution": "Some of these results are doubtful; see the notes after them.", "values": {"refractive_index_at_long_wavelengths": 2.61, "electronic_permittivity": 6.8, "refractive_index_at_589_nm": 2.87, "refractive_index_at_589_nm_by_polarisation": {"along a": 2.87, "along b": 2.84, "along c": 2.89}, "birefringence_at_long_wavelengths": 0.031, "birefringence_at_589_nm": 0.057, "abbe_number": null, "onset_of_direct_absorption_at_1_per_μm_eV": 2.22, "onset_above_band_gap_eV": 0.69, "onset_of_direct_absorption_at_10_per_μm_eV": 3.1, "direct_absorption_at_589_nm_per_μm": 0.45, "efficiency_of_an_ideal_solar_cell_0.5_μm_thick_by_direct_absorption_percent": 13.9}, "measured": ["Measured on La2S3 (γ, Th3P4-defect structure, I-43d): electronic permittivity 7.", "Measured on La2S3 (phase not stated): refractive index 2.85 (at 589 nm).", "Measured on La2S3 (γ, Th3P4-defect structure, I-43d): refractive index 2.8 (at 550 nm).", "Measured on La2S3 (phase not stated): refractive index 2.85 (at 589 nm, only one index listed)."], "structure": {"cell": {"a": 11.174, "b": 4.121, "c": 10.866}, "sites": [["La", "4c", 0.0077, 0.25, 0.186], ["La", "4c", 0.1908, 0.25, 0.5071], ["S", "4c", 0.1207, 0.25, 0.9446], ["S", "4c", 0.2708, 0.25, 0.201], ["S", "4c", 0.4524, 0.25, 0.8735]], "relaxed_in": "r²SCAN+rVV10", "starting_structure": "a calculated one from the Alexandria database"}, "ground_state": {"method": "r²SCAN+rVV10", "program": "dft", "energy_above_hull_meV_per_atom": 6, "magnetic_order": "none"}, "notes_on_the_results": {"notes": ["Every transition is moved up by 0.42 eV, which makes the least direct gap 1.53 eV, as in HSE06. That is also its band gap.", "The transition across r²SCAN+rVV10's least direct gap, at Γ, is forbidden or nearly so: its Kane energy 2|p|²/m is under 0.01 eV. The first transition at that point whose mean Kane energy is 1 eV or more lies 2.37 eV higher.", "Direct absorption that is under 1 per μm, but can still matter in a thick piece, begins at the least direct gap of 1.53 eV.", "Some polarisation reaches 1 per μm at 2.18 eV, and at 2.30 eV all of them do, a spread of 0.12 eV. By axis, it is first reached at 2.18 eV along a, 2.30 eV along b and 2.21 eV along c.", "Up to 9 eV, the mean ε₂, smoothed, has peaks of 8.0 at 4.6 eV and 10 at 6.4 eV.", "Light of 589 nm lies above the direct gap, so the index there is the real part of a complex one, which we haven't tested and which can change fast with the wavelength. The mean index rises by 0.2212 from 656 to 486 nm, for an Abbe number of 8.5, which doesn't count, since the crystal absorbs at or near those wavelengths.", "Sunlight (AM1.5G) offers 27.8 mA/cm² above the band gap of 1.53 eV, of which a film 500 nm thick on a mirror, with no reflection at its front, absorbs 12.4. With only the radiative loss of a perfect absorber with that gap, a film's efficiency would be 13.9%.", "The remaining notes are on the crystal's structure and ground state.", "The crystal lies 6 meV per atom above another structure of this formula, a measured one (COD 1527122) in space group Pnma too but with its atoms arranged differently."]}, "run_times": {"this_property": ["HSE06 single point (20 atoms, 32 k-points): 26 s on 32 vCPUs (AMD EPYC).", "r²SCAN+rVV10 single point with independent-particle optics, 2 runs (20 atoms, 32 k-points): 49 s (1 k-point for the optics, 126 empty bands) and 22 min (187 empty bands) on 4 vCPUs (AMD EPYC).", "Together these used 1.7 vCPU-hours."]}}